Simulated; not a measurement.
{"title": "The resistivity that dilute S adds to Cu", "method": "Plane-wave PAW DFT in our DFT code, at 570 eV with a Fermi–Dirac smearing of 0.1 eV. In a small cell of 64 sites, r²SCAN relaxed each defect from one or more shaken starts with no symmetry, and the lowest end was searched for lower electronic and magnetic states in each functional but LAK, which is run without spin, and only where r²SCAN finds no moment. A moment that gains under 0.01 eV is dropped. That form, and up to two within 0.2 eV of it, were then relaxed with their symmetry held in a large cell of 216 sites at the crystal's own lattice, which chose between them. The resistivity is that of a lone defect in the infinite metal, to all orders in the large cell's self-consistent potential (on 3×3×3 k-points), and is averaged over its equivalent sites and orientations. One at.% is one defect for each 100 of the crystal's atoms. PBEsol, RPBE and LAK take the same structure, scaled to their own volume of the crystal. It's the cold, dilute limit, with no phonons, clusters or Kondo effect, and with no spin–orbit coupling unless that is named.", "our tests": "In our r²SCAN tests on about ten symmetric defects in six good metals, a denser mesh or a smearing of 0.04 eV changed the resistivity by at most 2%, and a cell of half the size by at most 4% (or 5% for one very weak scatterer). On 28 impurities' places, about twice as many fresh starts of the same kinds found nothing lower by more than about 0.01 eV, but other kinds of start often did. The functionals' spread is no bound on the error. Every guest between the sites also had a separate search, which began with it in a host atom's place. That found a lower form for about one in twelve, all in compounds, and their records give that form or tell of it. About half of all the guests between the sites also had a wider search in VASP, which led to a form lower than ours for about 4% of them, so some of the rest probably have one too. Where H, B, C, N, O, F, P, S, Cl or Ar stands for a host atom, it was also searched from farther off that site. That found a lower form or pair at about one site in five, as their records say. Other guests had that search only in a few roomy hosts. About 600 of the searched sites also had a wider search in VASP, which led to a still lower form or pair at about 4% of them, so some of the rest probably have one too.", "lab check": "This method passed its lab check on elemental metals. The main method differed from the measured residual resistivities of 67 solutes and vacancies, in 12 elemental metals, by 30% on average, where our limit for passing is 35%. The 6 vacancies were off by a factor of 1.6 on average (5 too high), and the 12 solutes in cobalt by a factor of 1.6 on average (11 too low). The worst was a magnetic solute, too low by a factor of 4.9 in r²SCAN, but within a quarter in three other functionals. The main method differed from 6 less certain values, among them Ru's only two, by a factor of 2.3 on average. We found no measurement for Rh, Ir or a compound.", "host": {"formula": "Cu", "structure": "fcc", "space group": "Fm-3m (225)", "a, b and c in r²SCAN, Å": [3.576, 3.576, 3.576]}, "defects": [{"defect": "S between the sites", "the added resistivity in the dilute limit, in µΩ·cm per at.%, as a mean over directions": {"r²SCAN": 9.93, "PBEsol": 9.8, "RPBE": 9.86, "LAK": 10.1}, "the methods' range, as % of their mean": 3, "that resistivity from the small cell, in r²SCAN": {"relaxed": 9.86}, "the relaxed defect, in r²SCAN": {"nearest atoms' distances from it, Å (and those of their sites in the perfect crystal)": ["6 Cu at 2.13 (1.79)"], "largest move of a host atom, Å": 0.34, "swelling of the crystal at a fixed number of sites, Å³, from the stress": 24.9, "Bader charge, e": -0.8}, "search": {"starts": 3, "of which ended in this form": 3}, "doubts": ["Some of these results are doubtful; see the notes after them."], "notes_on_the_results": {"doubts": ["Its r²SCAN energy of formation is about 0.4 eV lower than in the small cell, and so may not have converged."]}}, {"defect": "S on the Cu site", "the added resistivity in the dilute limit, in µΩ·cm per at.%, as a mean over directions": {"r²SCAN": 9.14, "PBEsol": 9.09, "RPBE": 9.19, "LAK": 9.3}, "the methods' range, as % of their mean": 2, "that resistivity from the small cell, in r²SCAN": {"relaxed": 9.09, "with the host's atoms left on their sites": 9.14}, "the relaxed defect, in r²SCAN": {"nearest atoms' distances from it, Å (and those of their sites in the perfect crystal)": ["12 Cu at 2.56 (2.53)"], "largest move of a host atom, Å": 0.04, "swelling of the crystal at a fixed number of sites, Å³, from the stress": 3.7, "Bader charge, e": -0.75}, "search": {"starts": 2, "of which ended in this form": 2}}], "where it sits": {"about": "Each place's energy over the lowest one's, in eV, with any host atom that it replaces returned to the crystal. Vibrations are left out, and this doesn't say how much dissolves.", "between the sites": {"r²SCAN": 1.97, "PBEsol": 2.09, "RPBE": 1.6}, "on the Cu site": {"r²SCAN": 0.0, "PBEsol": 0.0, "RPBE": 0.0}}, "series": ["The resistivity of S between the sites in conductors for wiring", "The resistivity of foreign atoms between the sites of Cu", "The resistivity of S in place of an atom in conductors for wiring", "The resistivity of foreign atoms on the Cu site of Cu"], "structures, in r²SCAN": {"crystal": {"primitive vectors, Å": [[0.0, 1.7879, 1.7879], [1.7879, 0.0, 1.7879], [1.7879, 1.7879, 0.0]], "atoms, Å": ["Cu 0 0 0"], "supercell, in primitive vectors": [[6, 0, 0], [0, 6, 0], [0, 0, 6]]}, "S between the sites": {"place in the crystal, Å": [1.788, 1.788, 1.788], "nearest atoms, from there": ["S 0 0 0", "Cu 0 0 -2.13", "Cu 0 -2.13 0", "Cu 2.13 0 0", "Cu -2.13 0 0", "Cu 0 2.13 0", "Cu 0 0 2.13", "Cu -1.815 -1.815 -1.815", "Cu 1.815 1.815 -1.815", "Cu 1.815 -1.815 1.815", "Cu 1.815 1.815 1.815", "Cu -1.815 -1.815 1.815", "Cu -1.815 1.815 -1.815", "Cu -1.815 1.815 1.815", "Cu 1.815 -1.815 -1.815"]}, "S on the Cu site": {"place in the crystal, Å": [0.0, 0.0, 0.0], "nearest atoms, from there": ["S 0 0 0", "Cu 1.813 1.813 0", "Cu -1.813 -1.813 0", "Cu 1.813 0 1.813", "Cu 0 -1.813 1.813", "Cu -1.813 0 -1.813", "Cu 0 1.813 -1.813", "Cu 0 1.813 1.813", "Cu -1.813 0 1.813", "Cu -1.813 1.813 0", "Cu 0 -1.813 -1.813", "Cu 1.813 0 -1.813", "Cu 1.813 -1.813 0", "Cu 0 0 3.605", "Cu 0 3.605 0", "Cu -3.605 0 0", "Cu 3.605 0 0", "Cu 0 -3.605 0", "Cu 0 0 -3.605"]}}, "run_times": ["r²SCAN relaxation of the perfect crystal in our DFT code (1 atoms): 4 s on 8 vCPUs (AMD EPYC).", "r²SCAN relaxations from several starts, without symmetry, in our DFT code, 2 runs (64 to 65 atoms): 572 to 708 s each on 16 vCPUs (AMD EPYC).", "r²SCAN search for lower electronic states in our DFT code, 2 runs (64 to 65 atoms): 230 to 336 s each on 16 vCPUs (AMD EPYC).", "PBEsol stresses of the perfect crystal, for its volume, in our DFT code (1 atoms): 5 s on 8 vCPUs (AMD EPYC).", "PBEsol search for lower electronic states in our DFT code, 2 runs (64 to 65 atoms): 98 to 136 s each on 16 vCPUs (AMD EPYC).", "RPBE stresses of the perfect crystal, for its volume, in our DFT code (1 atoms): 6 s on 8 vCPUs (AMD EPYC).", "RPBE search for lower electronic states in our DFT code, 2 runs (64 to 65 atoms): 100 to 112 s each on 16 vCPUs (AMD EPYC).", "r²SCAN relaxation in our DFT code, 2 runs (216 to 217 atoms): 97 to 113 s each on 16 vCPUs (AMD EPYC).", "r²SCAN residual resistivity in our DFT code, 5 runs (64 to 217 atoms): 28 to 308 s each on 16 vCPUs (AMD EPYC).", "PBEsol residual resistivity in our DFT code, 2 runs (216 to 217 atoms): 206 to 208 s each on 16 vCPUs (AMD EPYC).", "RPBE residual resistivity in our DFT code, 2 runs (216 to 217 atoms): 211 to 295 s each on 16 vCPUs (AMD EPYC).", "LAK stresses of the perfect crystal, for its volume, in our DFT code (1 atoms): 6 s on 8 vCPUs (AMD EPYC).", "LAK residual resistivity in our DFT code, 2 runs (216 to 217 atoms): 218 to 304 s each on 16 vCPUs (AMD EPYC).", "r²SCAN single point on the perfect supercell in our DFT code, 2 runs (64 to 216 atoms): 12 to 19 s each on 16 vCPUs (AMD EPYC).", "PBEsol single point on the perfect supercell in our DFT code (216 atoms): 17 s on 16 vCPUs (AMD EPYC).", "RPBE single point on the perfect supercell in our DFT code (216 atoms): 21 s on 16 vCPUs (AMD EPYC).", "r²SCAN stresses of the perfect crystal, for its volume, in our DFT code (1 atoms): 7 s on 8 vCPUs (AMD EPYC)."]}